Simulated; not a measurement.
{"formula": "Dy5Ni2Sb", "space_group": "I4/mcm", "property": "optical response and colour of a metal", "method": {"name": "r²SCAN", "program": "our DFT code", "known_error": "In our tests on 21 metals, its reflectance near 633 nm missed the measured one by 4 percentage points in the median, but by 19 to 28 in copper, TiN and AuAl₂, and in an earlier test by 38 in VN."}, "notes": ["The spectrum is that of independent particles, without local fields or spin–orbit coupling. The free electrons' damping isn't calculated, but taken as 0.1 eV. The transitions between bands are smeared by 0.1 eV, and their lifetimes, which would smooth peaks and dips, are left out.", "A reflectance is a flat surface's at normal incidence, and the colour is that of its mirror reflection in daylight. They and ε are means over polarisations. The film is free-standing and has that mean ε, and the sunlight is AM1.5G. The sphere is far smaller than the wavelength, and a value for a range is a mean over photon energy.", "The 4f electrons of Dy are held in the core, so every transition from or to them is missing.", "The lowest plasmon is taken as the first energy at which ε₁ rises through zero with an ε₂ under 2, or under 5 if that zero is sharp. The strongest peak of energy loss can lie far higher. Over 8 eV ε₁ often grazes zero, so the plasmon can be many eV wide, and another zero could have counted. Its energy hasn't been tested against measurement.", "The remaining notes are on the crystal's structure and ground state.", "Dy is calculated as trivalent, with its 4f electrons held in the core, so their moment and levels are left out. Its PAW file is pslibrary's, regenerated with an added f projector that was set by agreement with VASP.", "The ground state's values with spin–orbit coupling are our DFT code's without it, plus the changes that VASP finds in r²SCAN, since our DFT code can't add it with our PAW files that hold 4f electrons in the core."], "values": {"unscreened_plasma_energy_of_free_electrons_eV": 2.14, "least_unscreened_plasma_energy_over_polarisations_eV": 2.09, "polarisation_of_plasmon_and_onset": "none, as they are those of the mean ε", "lowest_plasmon_eV": 13.94, "interband_onset_eV": null, "reflectance_percent": {"450 nm": 44, "550 nm": 51, "633 nm": 54, "650 nm": 54}, "permittivity_at_633_nm": {"ε1": -2.1, "ε2": 17}, "interband_ε2": {"0.5 eV": 67, "0.75 eV": 49, "1 eV": 35, "1.25 eV": 27, "1.5 eV": 23, "2 eV": 16, "3 eV": 11, "5 eV": 7.1}, "plasmonic_quality_−ε1/ε2_at_633_nm": 0.13, "colour_CIELAB": {"L*": 77, "a*": 0, "b*": 7, "C*": 7}, "sunlight_absorbed_by_an_opaque_piece_percent": 44, "daylight_through_a_10_nm_film_percent": 31, "width_of_hyperbolic_range_eV": 0.0, "absorption_of_a_small_sphere_in_water_um2_per_um3": {"400 to 700 nm": 20, "700 to 1350 nm": 5.8}, "mean_interband_ε2_from_800_to_2500_nm": 38}, "structure": {"cell": {"a": 7.632, "c": 13.153}, "sites": [["Dy", "4c", 0, 0, 0], ["Dy", "16l", 0.1564, 0.6564, 0.1361], ["Ni", "8h", 0.3695, 0.8695, 0], ["Sb", "4a", 0, 0, 0.25]], "relaxed_in": "r²SCAN", "starting_structure": "a calculated one from the Materials Project"}, "ground_state": {"method": "r²SCAN", "program": "our DFT code", "energy_above_hull_meV_per_atom": 11, "magnetic_order_without_4f_moments": "none"}, "notes_on_the_results": {"notes": ["The free electrons' plasma energy is 2.14 eV (2.1 across c and 2.2 along c). The mean ε₁ first rises through zero at 0.40 eV, but with an ε₂ of 79 that is too damped to count as a plasmon. The lowest zero that is sharp, or has little loss, is the plasmon at 13.94 eV.", "The mean ε₂ of the transitions between bands is already over 1 at 0.3 eV, the lowest energy that is looked at, so no onset is given. A clear window, in which it stays under 1 just above the plasmon, is looked for only where the plasmon lies under 5 eV.", "At 633 nm, depending on the polarisation, it reflects 54% across c and 52% along c, a contrast of 2 points.", "The absorption of a small sphere of it in water has no strong, clear peak between 0.5 and 5 eV, but rises to 71 μm² per μm³ by 5 eV. The sphere's plasmon needs ε₁ near −3.5 and a small ε₂.", "From 2.99 eV to 4.02 eV, ε₁ is negative for one polarisation and positive for another, and that is the widest of several such stretches. But to count as hyperbolic it has to be larger in size than ε₂ in both, and no such range is 0.05 eV wide. Within that stretch it comes nearest at 3.16 eV, where ε is −1.4 + 9.5i across c and 1.2 + 8.6i along c."]}, "run_times": {"this_property": ["Our DFT code, r²SCAN single point with independent-particle optics (16 atoms, 200 k-points, 177 empty bands, k·p interpolation between the k-points): 56 min on 4 vCPUs (AMD EPYC)."]}}